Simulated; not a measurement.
{"formula": "Y3PdPt2In3", "space_group": "P-62m", "property": "surface energy and work function", "of": {"face": "(1 1 -2 0)", "terminations": ["2 In, with PdPt2 at 0.99 Å beneath it as cut", "In, with 2 Y at 0.40 Å beneath it as cut"]}, "method": {"name": "r²SCAN on a slab", "program": "dft", "known_error": "In our r²SCAN tests, work functions were 0.2 eV too low on average and up to 0.7 (37 faces of 16 crystals), and five elements' mean surface energies within 21% of measurement; compounds' are untested."}, "notes": ["The surface stress is rough: in our test on one face of a metal, it went from 0.8 to 1.9 N/m with the mesh and the thickness.", "The cut breaks 19.7 Y–In (3.18 to 3.36 Å), 7.9 Pt–In (2.89 Å), 7.9 Y–Pt (3.00 Å) and 2.0 Y–Pd (3.15 Å) bonds per nm², for the two new faces together.", "The slab's two sides differ, so its energy and stress are their means, and any pair of numbers is in the order of the terminations.", "The slab is bare and stoichiometric. A learned potential (PET-OMat) chose its cut and starting positions, from which r²SCAN relaxed it, with its middle held. A reconstruction may have been missed, and no other thickness was tried.", "The values leave out spin–orbit coupling."], "structure": {"cell": {"a": 7.677, "c": 3.817}, "sites": [["Y", "3f", 0.4107, 0, 0], ["Pd", "1a", 0, 0, 0], ["Pt", "2d", "1/3", "2/3", 0.5], ["In", "3g", 0.7422, 0, 0.5]], "relaxed_in": "r²SCAN", "starting_structure": "a calculated one from the Open Quantum Materials Database", "slab": {"atoms": 27, "thickness_A": 11.5, "surface_cell": {"a": 3.82, "b": 13.3, "gamma": 90.0}}}, "values": {"mean_surface_energy_J_per_m2": 1.32, "work_function_eV": [3.98, 3.37], "mean_tensile_surface_stress_averaged_over_directions_N_per_m": 1.2, "outer_atoms_move_out_from_slab_middle_A": [{"In": -0.01}, {"In": -0.04}]}, "ground_state": {"method": "r²SCAN", "program": "dft", "energy_above_hull_meV_per_atom": 0, "magnetic_order": "none"}, "notes_on_the_results": {"notes": ["Another cut of this face gives 1.38 J/m², as the mean of its two sides."]}, "run_times": {"this_property": ["The learned potential PET-OMat, first guess at the structure, which DFT may not use (9 atoms): 10 s on 4 vCPUs (AMD EPYC).", "The learned potential PET-OMat, screening and relaxations of candidate slabs, 3 runs (at most 112 atoms): from 41 s (1 face) to 3.8 min (9 faces) on 16 vCPUs (AMD EPYC), summing to 5.8 min.", "r²SCAN relaxation in a fixed cell, 6 runs (cell with vacuum): from 63 s (18 atoms, 50 k-points, 6 steps) to 6.3 min (54 atoms, 20 k-points, 5 steps) on 16 vCPUs, summing to 14 min.", "r²SCAN single point, 8 runs: from 42 s (18 atoms, 120 k-points, cell with vacuum) to 3.1 min (54 atoms, 45 k-points, cell with vacuum) on 16 vCPUs (Intel Xeon), summing to 13 min.", "r²SCAN single point, 3 runs (9 atoms): from 1.9 min (1,200 k-points) to 2.5 min (1,275 k-points) on 4 vCPUs (Intel Xeon), summing to 6.7 min.", "Together these used 9.2 vCPU-hours.", "These runs were for 6 cuts of its faces together."]}}